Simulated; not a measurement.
{"formula": "Y2Cu2Bi", "space_group": "P4/mbm", "property": "orbital make-up of the electronic states", "method": {"name": "r²SCAN, with Löwdin's projections of the states", "program": "our DFT code", "known_error": "In our tests on 61 crystals, our DFT code and VASP agreed within 0.05 eV on a centre and 1 point on a share nine times in ten, but another choice of orbitals often changes a share by 10 to 60% of itself, and typically moves a centre by 0.1 eV, or by 0.3 for an early metal's d and 0.7 for a metal's p."}, "notes": ["Our DFT code projects the states on free atoms' orbitals, made orthogonal by Löwdin's method, and our own script averages over energy, so counts and shares are approximate.", "A shell's centre is the mean energy of the middle 80% of its filled states, over all its element's atoms, and its marks are the means around their 10% and 90% points. Its count includes its share of the bonds, so a formally empty shell has one too.", "Energies are from the Fermi level, and states are counted down to −12 eV, or −17 for Y 4d, Bi 6s and Bi 6p. A shell may have gaps between its marks, so its centre is a mean and needn't be a level. Weight in a distant band can pull a mark far out, and the centre too.", "Densities of states are of both spins, and are converged to about 5%, except beside narrow peaks and in dips. Those at the Fermi level are averaged over about 0.1 eV, so beside a steep edge they take in its tail.", "The rest of the states lies in shells that aren't named, such as most elements' outer s, or in no orbital, as between the atoms. Most metals' empty p shells aren't projected on, so their neighbours' counts and shares take in part of that weight.", "The d shell of Y is wide enough to take in part of the neighbours' states, so its weight in the filled states and at the Fermi level can be too high.", "These states are calculated without spin–orbit coupling, which would split Bi 6p."], "structure": {"cell": {"a": 7.335, "c": 4.081}, "sites": [["Y", "4g", 0.1699, 0.6699, 0], ["Cu", "4h", 0.3826, 0.8826, 0.5], ["Bi", "2b", 0, 0, 0.5]], "relaxed_in": "r²SCAN", "starting_structure": "a calculated one from the Alexandria database"}, "values": {"filled_shells": {"Y 4d": {"electrons_per_atom": 2.1, "centre_eV": -2.15, "lower_mark_eV": -5.6, "upper_mark_eV": -0.3}, "Cu 3d": {"electrons_per_atom": 9.7, "centre_eV": -3.32, "lower_mark_eV": -3.9, "upper_mark_eV": -2.6}, "Bi 6s": {"electrons_per_atom": 1.7, "centre_eV": -11.46, "lower_mark_eV": -11.8, "upper_mark_eV": -7.9}, "Bi 6p": {"electrons_per_atom": 3.8, "centre_eV": -3.1, "lower_mark_eV": -5.2, "upper_mark_eV": -0.9}}, "states_at_the_fermi_level_per_eV_per_atom": 0.43, "mean_states_per_eV_per_atom_in_ranges_from_the_fermi_level": {"−1.5 to 0 eV": 0.54, "−0.3 to 0 eV": 0.5, "0 to 0.3 eV": 0.36, "0 to 1.5 eV": 0.59}, "shares_at_the_fermi_level_percent": {"Y 4d": 60, "Cu 3d": 5, "Bi 6p": 4, "Bi 6s": 1, "the rest": 30}, "states_at_the_fermi_level_per_eV_per_atom_of_its_element": {"Y 4d": 0.64, "Cu 3d": 0.05, "Bi 6s": 0.015, "Bi 6p": 0.093}}, "ground_state": {"method": "r²SCAN", "program": "our DFT code", "energy_above_hull_meV_per_atom": 122, "magnetic_order": "none"}, "notes_on_the_results": {"notes": ["Within 1.5 eV of the Fermi level the density of states, per eV and atom and averaged over about 0.1 eV, is highest (0.87) at +0.70 eV. Within 1.5 eV of the Fermi level it is lowest (0.34) at +0.20 eV."]}, "run_times": {"this_property": ["Our DFT code, r²SCAN single point with density of states (10 atoms, 225 k-points, 1,296-point k-mesh for the density of states): 26 s on 16 vCPUs (Intel Xeon)."]}}